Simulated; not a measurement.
{"formula": "Nb2VTe4Se2", "space_group": "P3m1", "property": "plasma frequency and Fermi velocity", "method": {"name": "r²SCAN+rVV10", "program": "The DFT code and BoltzTraP2 26.3.1", "known_error": "In our tests on 28 metals, its plasma frequencies missed the measured ones by 13% in the median and were mostly too high, most of all in the magnets Fe and FeSn, at 1.7 and 2.6 times the measured."}, "notes": ["BoltzTraP2 interpolated the bands from 294 irreducible k-points. The sums over the Fermi surface are at 300 K, without spin–orbit coupling. The plasma frequency is Drude's, unscreened. All electrons are taken to have one mean free path λ, which isn't calculated. Correlations that make electrons heavier are left out.", "These are the figures of the magnetic order that is given, and can change much with that order.", "The remaining notes are on the crystal's structure and ground state.", "Without a U, r²SCAN+rVV10 can turn an insulating sulfide or selenide with moments into a metal, as r²SCAN did GaV₄S₈ in our tests, though most such metals had no gap in HSE06 either.", "r²SCAN+rVV10 can give a metal moments that are too large, or that the real one lacks, and can choose the wrong order."], "caution": "The crystal's structure or ground state is in some doubt; see the notes after the results.", "structure": {"cell": {"a": 3.597, "c": 20.79}, "sites": [["Nb", "1a", 0, 0, 0], ["Nb", "1b", "1/3", "2/3", 0.3426], ["V", "1a", 0, 0, 0.6577], ["Te", "1a", 0, 0, 0.2528], ["Te", "1a", 0, 0, 0.4321], ["Te", "1b", "1/3", "2/3", 0.0898], ["Te", "1b", "1/3", "2/3", 0.9106], ["Se", "1b", "1/3", "2/3", 0.585], ["Se", "1b", "1/3", "2/3", 0.7302]], "relaxed_in": "r²SCAN+rVV10", "starting_structure": "a calculated one from the Alexandria database"}, "values": {"plasma_frequency_eV": 1.68, "rms_fermi_velocity_1e5_m_per_s": 2.76, "resistivity_times_mean_free_path_1e-16_ohm_m2": 51.6, "lowest_plasma_frequency_eV": 1.07, "highest_plasma_frequency_eV": 1.92, "resistivity_times_mean_free_path_along_best_axis_1e-16_ohm_m2": 38.5, "resistivity_times_mean_free_path_along_worst_axis_1e-16_ohm_m2": 161, "spin_polarisation_of_current_percent": -7}, "ground_state": {"method": "r²SCAN+rVV10", "program": "dft", "energy_above_hull_meV_per_atom": 141, "magnetic_order": "ferromagnetic", "kind_of_order_is_decided_in_this_method": false}, "notes_on_the_results": {"notes": ["The plasma frequency is 1.92 eV in the ab plane and 1.07 along c, with a root mean square of 1.68.", "The resistivity times λ is 38.5 × 10⁻¹⁶ Ω m² in the ab plane and 161 along c, with a harmonic mean of 51.6.", "The mean plasma frequency is 1.15 eV for the majority spin and 1.23 eV for the minority spin, which add in squares. In these sums the two spins have 0.22 and 0.14 states per eV and atom, with root-mean-square velocities of 2.41 and 3.24 × 10⁵ m/s. With one relaxation time, the current's spin polarisation is 7%, in favour of the minority spin.", "The remaining notes are on the crystal's structure and ground state.", "The magnetic order is undecided, since the lowest states are too close to rank with confidence."]}, "run_times": {"this_property": ["r²SCAN+rVV10 single point with band energies, 5 runs (9 atoms, 450 k-points, spin-polarised): from 19 s (bands at 101 k-points) to 77 s (bands at 320 k-points) on 16 vCPUs, summing to 3.9 min.", "BoltzTraP2, band interpolation and Boltzmann transport, 3 runs (9 atoms, 12 bands): from 3 s (48 irreducible k-points) to 4 s (294 irreducible k-points) on 4 vCPUs (AMD EPYC), summing to 11 s.", "Together these used 63 vCPU-minutes."]}}